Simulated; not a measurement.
{"material": "amorphous SiO₂/largely crystalline HfO₂ with an oxide layer of 75% Sr and 25% Sn", "family": "dipole layers between amorphous silica and largely crystalline hafnia", "design": {"dopant": "Sr", "codopant": "Sn", "share": 25}, "added_cations_1e14_per_cm2": {"Sn": 1.81, "Sr": 5.44}, "method": "Learned potentials made this structure. NEP89 quenched the two films, and PET-MAD relaxed them, and then, with every mass set to 25 u, melted the middle of the stack at 5000 K, held it at 3200 K for 4.5 ps, cooled it to 1400 K in 9 ps and then to 100 K, and relaxed it. r²SCAN at 500 eV (PAW, Γ point, dipole correction) then relaxed it for up to 12 steps, towards 0.12 eV/Å. Atoms tagged 0 stayed where the potentials put them, and those tagged 2 moved as one body. The undoped stacks' and crystalline oxides' values were calculated beforehand in the DFT code, with the same PAW files. A threshold shift is the vacuum step of a blank, which is the same stack with a layer of HfO₂, less this stack's.", "check_against_measurements": "This method missed its check: for six elements, differences between mean shifts were 0.32 V off, where 0.25 was allowed and predicting no change gives 0.44. That supports a large change's direction, and not its size. The other quantities are unchecked. No measured shift was compared for Sn. Measured with Sr alone, in other stacks: the most negative of five caps of unknown dose (Kirsch et al., Applied Physics Letters, 2008), whose shifts were 0.25 to 0.6 V in size (Sivasubramani et al., VLSI Symposium 2007).", "limits": "There is no silicon channel, gate metal or fixed charge, and the layer was put at the interface by hand. The potentials have no explicit long-range electrostatics. PET-MAD's energies favour large dipoles more than r²SCAN's do, so it probably exaggerates differences between layers. The slab's free faces can set its gap. The melt's height is fixed by an assumed volume for each oxide, which the added thickness mostly repeats.", "note": "This is one small glass. Its step scatters from glass to glass by 0.6 to 1.2 V, depending on the layer, so only the mean of many is a prediction. A state's shares are as the DFT code divides it among the atoms, and another division would give other shares.", "zero_of_the_shifts": "The blank only adds HfO₂ to HfO₂, which should shift nothing, yet its vacuum step lies 0.26 ± 0.05 V from that of the stack with no layer, for an unknown cause. So the zero of these shifts is unsure by about that much, and those from the blank were mostly more negative than the measured ones.", "threshold_shift_of_all_cells_V": {"mean": -0.89, "standard_error": 0.088, "cells": 121, "mean_from_the_stack_with_no_layer": -0.623}, "r2SCAN": {"vacuum_step_hafnia_less_silica_eV": -0.983, "slab_gap_eV": 3.896, "highest_filled_state_shares": {"O": 0.95, "Si": 0.02, "Hf": 0.01, "Sn": 0.0, "Sr": 0.02}, "lowest_empty_state_shares": {"O": 0.58, "Si": 0.01, "Hf": 0.23, "Sn": 0.09, "Sr": 0.09}, "threshold_shift_V": -0.108, "largest_force_left_eV_per_angstrom": 0.238, "dopants": {"Sn": {"effective_coordination_number": 5.81, "oxygen_bond_angstrom": 2.073, "share_of_its_oxygens_on_Si": 0.08, "share_of_its_oxygens_on_Hf": 0.92}, "Sr": {"effective_coordination_number": 5.2, "oxygen_bond_angstrom": 2.55, "share_of_its_oxygens_on_Si": 0.46, "share_of_its_oxygens_on_Hf": 0.54}}, "Si_O_Si_bridges": 45, "oxygens_on_one_Si": 6, "O_O_bonds": 0}, "structure_from_the_learned_potentials": {"cell_angstrom": [10.5, 10.5, 29.0], "elements": "O O O Si O O Si Si O O O O O O Si O O Si Si O O O Si O O Si Si Si Si O O O Si Si O O O O O O O O O Si O Si O O O O O O Si Si Si O Si O Si O Si O O Si O Si Si O O O O O O O Hf Hf O O O Hf O O O Hf O Hf Hf O O O O Hf O Hf O O Hf O Hf O Hf O O Hf O Hf O O O O O O Hf O O O O Hf Hf Hf O O O O O Hf O Hf O O O Hf Hf Hf O O Hf O Hf O O O O O O Sn Sr Sr O O O O Sr O O O O Sr Sr Sn O Sr", "tags": "010101000100110001111001111100000010100001110011001100111000000011110011212111122111122221111111211112222122122221112211222111121211211221221121111111111111111111", "positions_angstrom": [[1.491, 1.993, 8.666], [2.564, 3.94, 10.38], [9.067, 2.102, 5.16], [6.907, 8.699, 10.23], [9.126, 8.83, 7.318], [1.464, 6.479, 15.934], [10.117, 4.784, 8.042], [3.852, 3.66, 6.329], [1.049, 8.034, 7.384], [5.484, 8.565, 9.576], [8.272, 7.332, 5.317], [5.706, 0.946, 7.887], [7.228, 2.043, 9.726], [0.238, 10.183, 8.764], [5.2, 6.271, 6.944], [8.322, 10.027, 5.122], [3.523, 3.583, 7.889], [0.529, 1.011, 9.6], [2.247, 3.805, 12.01], [0.582, 3.737, 12.024], [7.902, 7.407, 10.076], [2.605, 4.09, 5.417], [10.39, 8.672, 8.32], [1.437, 0.608, 10.906], [9.77, 5.961, 11.539], [8.25, 2.045, 11.013], [7.872, 8.177, 12.932], [9.898, 4.387, 11.145], [1.323, 4.971, 5.791], [8.034, 4.657, 5.514], [4.728, 7.453, 5.938], [4.507, 6.543, 8.391], [7.152, 0.854, 8.638], [3.943, 8.838, 6.234], [3.137, 7.986, 10.38], [4.949, 4.838, 6.239], [10.228, 4.53, 9.586], [9.481, 3.463, 7.338], [6.614, 1.457, 5.441], [8.233, 0.871, 7.419], [0.058, 4.29, 5.052], [7.514, 10.015, 9.518], [2.793, 2.237, 12.374], [4.083, 7.969, 9.065], [1.112, 4.947, 7.419], [1.286, 8.006, 5.772], [9.69, 1.607, 10.281], [3.697, 1.694, 9.93], [4.82, 10.1, 5.807], [6.773, 6.34, 7.205], [8.519, 3.628, 11.411], [10.391, 7.756, 9.649], [9.26, 3.594, 5.721], [5.319, 1.043, 6.297], [2.817, 2.873, 9.154], [4.307, 7.963, 12.942], [2.969, 1.055, 11.226], [9.29, 6.03, 7.402], [9.034, 8.709, 5.693], [0.013, 8.662, 5.044], [8.076, 6.075, 6.321], [2.578, 8.879, 5.383], [1.52, 6.485, 5.294], [8.101, 0.973, 5.796], [6.779, 8.796, 11.855], [3.166, 8.514, 11.975], [9.362, 7.343, 10.793], [9.311, 8.306, 12.114], [3.565, 8.89, 7.813], [4.25, 2.17, 5.901], [3.643, 10.216, 11.823], [7.745, 1.335, 12.336], [6.911, 5.481, 23.25], [5.696, 4.09, 19.779], [4.199, 5.718, 23.35], [5.885, 7.143, 17.82], [10.194, 5.653, 17.916], [2.039, 0.612, 19.868], [9.512, 0.316, 19.052], [4.316, 1.815, 23.389], [8.223, 0.366, 23.392], [7.687, 6.687, 13.488], [4.122, 8.073, 17.001], [8.39, 9.11, 19.337], [0.135, 2.451, 18.163], [6.98, 7.408, 22.563], [1.417, 3.674, 21.781], [5.277, 7.431, 23.783], [10.497, 3.598, 23.369], [7.886, 9.34, 14.048], [6.746, 0.073, 19.756], [7.81, 5.696, 15.355], [2.119, 1.126, 17.055], [0.107, 0.492, 17.209], [4.101, 10.386, 18.365], [1.03, 9.424, 15.947], [9.573, 9.188, 23.185], [2.422, 6.759, 20.281], [3.967, 5.313, 19.691], [9.864, 7.727, 19.294], [9.07, 2.279, 19.41], [8.039, 8.166, 23.956], [8.326, 6.291, 21.419], [9.189, 5.218, 22.944], [5.706, 2.065, 21.956], [2.946, 1.819, 18.699], [2.73, 2.224, 22.308], [4.909, 5.505, 21.535], [8.261, 1.526, 21.126], [2.345, 5.13, 22.787], [2.994, 0.107, 23.549], [8.498, 9.122, 21.474], [6.401, 3.986, 21.802], [8.337, 4.041, 20.085], [3.239, 9.43, 21.266], [4.652, 5.314, 17.734], [10.272, 6.878, 23.429], [4.188, 9.045, 23.019], [0.259, 7.505, 17.211], [2.964, 9.668, 16.568], [4.646, 3.765, 23.864], [5.507, 0.126, 23.51], [8.034, 3.405, 22.848], [9.148, 7.266, 15.788], [0.265, 2.065, 21.166], [8.794, 5.915, 19.381], [7.478, 2.252, 18.021], [9.4, 1.91, 22.726], [9.299, 9.285, 17.244], [0.221, 0.46, 23.337], [4.706, 7.262, 19.469], [6.088, 0.589, 17.947], [6.843, 0.225, 21.884], [3.243, 8.594, 19.458], [1.713, 8.708, 18.228], [2.892, 7.458, 23.245], [1.702, 0.328, 21.816], [6.777, 9.07, 17.793], [1.309, 6.936, 22.038], [5.814, 8.879, 21.616], [7.424, 5.511, 17.626], [0.147, 5.262, 21.323], [0.851, 8.904, 22.152], [6.51, 4.074, 15.672], [1.714, 8.433, 12.652], [7.772, 8.949, 15.984], [0.395, 6.584, 13.75], [5.468, 10.203, 13.567], [10.05, 1.33, 15.568], [6.427, 7.333, 15.802], [6.732, 0.3, 15.974], [3.474, 10.28, 14.834], [3.862, 6.498, 14.834], [7.304, 7.292, 19.339], [9.285, 4.521, 14.858], [4.809, 2.279, 17.852], [2.663, 3.67, 19.798], [1.195, 0.076, 13.822], [8.041, 2.247, 14.661], [6.171, 3.846, 17.716], [2.661, 4.898, 13.081], [0.548, 4.047, 16.404]]}, "structure_after_r2SCAN": {"cell_angstrom": [10.5, 10.5, 29.0], "elements": "O O O Si O O Si Si O O O O O O Si O O Si Si O O O Si O O Si Si Si Si O O O Si Si O O O O O O O O O Si O Si O O O O O O Si Si Si O Si O Si O Si O O Si O Si Si O O O O O O O Hf Hf O O O Hf O O O Hf O Hf Hf O O O O Hf O Hf O O Hf O Hf O Hf O O Hf O Hf O O O O O O Hf O O O O Hf Hf Hf O O O O O Hf O Hf O O O Hf Hf Hf O O Hf O Hf O O O O O O Sn Sr Sr O O O O Sr O O O O Sr Sr Sn O Sr", "tags": "010101000100110001111001111100000010100001110011001100111000000011110011212111122111122221111111211112222122122221112211222111121211211221221121111111111111111111", "positions_angstrom": [[1.491, 1.993, 8.666], [2.536, 3.993, 10.339], [9.067, 2.102, 5.16], [6.936, 8.711, 10.198], [9.126, 8.83, 7.318], [1.785, 6.831, 15.799], [10.117, 4.784, 8.042], [3.852, 3.66, 6.329], [1.049, 8.034, 7.384], [5.523, 8.565, 9.533], [8.272, 7.332, 5.317], [5.706, 0.946, 7.887], [7.24, 2.059, 9.705], [0.242, 10.161, 8.832], [5.2, 6.271, 6.944], [8.322, 10.027, 5.122], [3.523, 3.583, 7.889], [0.545, 1.018, 9.623], [2.24, 3.848, 11.969], [0.579, 3.673, 11.974], [7.898, 7.391, 10.079], [2.605, 4.09, 5.417], [10.39, 8.672, 8.32], [1.512, 0.681, 10.904], [9.818, 5.988, 11.553], [8.256, 2.094, 10.991], [8.028, 8.397, 12.846], [9.915, 4.416, 11.149], [1.323, 4.971, 5.791], [8.034, 4.657, 5.514], [4.728, 7.453, 5.938], [4.507, 6.543, 8.391], [7.152, 0.854, 8.638], [3.943, 8.838, 6.234], [3.186, 8.03, 10.382], [4.949, 4.838, 6.239], [10.221, 4.549, 9.584], [9.481, 3.463, 7.338], [6.614, 1.457, 5.441], [8.233, 0.871, 7.419], [0.058, 4.29, 5.052], [7.547, 10.018, 9.48], [2.874, 2.314, 12.317], [4.105, 7.978, 9.06], [1.112, 4.947, 7.419], [1.286, 8.006, 5.772], [9.699, 1.606, 10.304], [3.747, 1.776, 9.865], [4.82, 10.1, 5.807], [6.773, 6.34, 7.205], [8.522, 3.677, 11.388], [10.391, 7.672, 9.58], [9.26, 3.594, 5.721], [5.319, 1.043, 6.297], [2.796, 2.909, 9.139], [4.416, 8.066, 12.892], [3.06, 1.129, 11.166], [9.29, 6.03, 7.402], [9.034, 8.709, 5.693], [0.013, 8.662, 5.044], [8.076, 6.075, 6.321], [2.578, 8.879, 5.383], [1.52, 6.485, 5.294], [8.101, 0.973, 5.796], [6.866, 8.936, 11.807], [3.295, 8.659, 11.941], [9.376, 7.334, 10.754], [9.425, 8.423, 11.961], [3.565, 8.89, 7.813], [4.25, 2.17, 5.901], [3.816, 10.31, 11.68], [7.711, 1.442, 12.323], [7.239, 6.016, 23.035], [6.026, 4.644, 19.597], [4.527, 6.253, 23.134], [6.198, 7.622, 17.669], [10.512, 6.05, 17.747], [2.409, 1.089, 19.631], [9.837, 0.817, 18.802], [4.643, 2.351, 23.174], [8.551, 0.902, 23.176], [7.818, 6.922, 13.405], [4.422, 8.476, 16.721], [8.695, 9.595, 19.131], [0.8, 2.873, 18.091], [7.308, 7.944, 22.348], [1.745, 4.209, 21.565], [5.605, 7.966, 23.567], [10.825, 4.134, 23.154], [8.154, 9.627, 13.873], [7.055, 0.586, 19.546], [8.101, 6.081, 15.278], [2.452, 1.494, 16.754], [0.472, 0.841, 17.014], [4.429, 10.766, 18.074], [1.301, 9.775, 15.743], [9.901, 9.724, 22.97], [2.719, 7.294, 20.065], [4.236, 5.882, 19.513], [10.179, 8.202, 19.071], [9.487, 2.766, 19.215], [8.367, 8.702, 23.741], [8.654, 6.826, 21.203], [9.517, 5.753, 22.728], [6.034, 2.6, 21.741], [2.99, 2.434, 18.435], [3.057, 2.76, 22.092], [5.237, 6.04, 21.32], [8.624, 2.035, 20.883], [2.673, 5.666, 22.571], [3.322, 0.642, 23.334], [8.826, 9.657, 21.259], [6.729, 4.522, 21.586], [8.721, 4.508, 19.891], [3.562, 9.971, 21.065], [4.93, 5.808, 17.56], [10.6, 7.413, 23.214], [4.516, 9.58, 22.804], [0.571, 7.916, 17.026], [3.286, 10.065, 16.302], [4.974, 4.301, 23.649], [5.835, 0.661, 23.294], [8.362, 3.94, 22.633], [9.469, 7.666, 15.619], [0.602, 2.586, 20.937], [9.119, 6.392, 19.195], [7.793, 2.739, 17.843], [9.728, 2.445, 22.511], [9.594, 9.706, 17.051], [0.549, 0.996, 23.121], [4.988, 7.824, 19.259], [6.329, 1.067, 17.762], [7.171, 0.76, 21.668], [3.541, 9.187, 19.241], [1.992, 9.219, 18.015], [3.22, 7.994, 23.03], [2.03, 0.864, 21.601], [7.077, 9.563, 17.617], [1.637, 7.471, 21.822], [6.142, 9.415, 21.401], [7.712, 5.962, 17.493], [0.467, 5.795, 21.106], [1.179, 9.44, 21.937], [6.749, 4.518, 15.554], [1.836, 8.703, 12.593], [8.052, 9.385, 15.82], [0.682, 6.826, 13.608], [5.736, 10.574, 13.386], [10.303, 1.757, 15.471], [6.752, 7.77, 15.67], [6.984, 0.735, 15.769], [3.696, 10.664, 14.543], [4.199, 6.755, 14.889], [7.627, 7.798, 19.161], [9.553, 4.892, 14.74], [5.011, 2.774, 17.723], [2.923, 4.259, 19.636], [1.342, 0.38, 13.651], [8.253, 2.654, 14.57], [6.43, 4.295, 17.592], [2.577, 4.978, 13.021], [0.88, 4.456, 16.19]]}, "run_times": ["melt and quench of 2 cells with the learned potential PET-MAD, 64 runs (162 atoms): 2,131 to 4,715 s each on 4 vCPUs (AMD EPYC, Intel Xeon).", "r²SCAN relaxation, 127 runs (162 atoms): 116 to 2,075 s each on 16 vCPUs (AMD EPYC, Intel Xeon).", "HSE06 single point, 3 runs (162 atoms): 518 to 958 s each on 16 vCPUs (AMD EPYC)."]}